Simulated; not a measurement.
{"formula": "C16H10CuF6N2O2", "space_group": "P-1", "property": "relaxed structure and formation energy", "method": {"name": "r²SCAN+rVV10", "program": "dft", "known_error": "On molecular and organic crystals with hydrogen in our tests, none with a Hubbard U, it put 14 formation energies 0.1 eV per atom below their measured enthalpies, and made volumes 5% too small, on average. Its competing phases and elements may have used any of our builds. Put on one zero, their energies agreed within 0.13 meV per atom in nine of ten, but about one magnetic run in fifty ended in another state."}, "notes": ["DFT took every step of the relaxation. No distortion of lower symmetry was looked for, except any that an order of spins or orbitals brings, so the crystal may be unstable against one.", "The hull is built from a list of measured and predicted phases of these elements, in the same method. Most of those were relaxed by a learned potential and then loosely by DFT, which in a few left the potential's cell as it was.", "In our tests the cohesive energies of 22 transition metals missed by 0.4 eV per atom on average, and a compound carries its elements' errors in proportion.", "The formation energy leaves out zero-point energy, which matters with so much hydrogen.", "The cohesive energy is relative to free atoms, and not to free molecules.", "An organic compound can lie far above the hull and still keep, since its bonds change only over high barriers.", "The groups are judged by their atoms' distances, and leave out bonds to metals.", "A label such as N1 counts that element's sites, in the structure's order.", "The formation energy is relative to N₂ molecules, H₂ molecules, fcc Cu, graphite, O₂ molecules and F₂ molecules.", "Our list of phases has no other structure of this formula, so none was compared.", "r²SCAN binds monovalent Cu in oxides too weakly against divalent Cu and the metal, by about 0.1 eV for each Cu atom in our test against measurement. So it makes Cu₂O unstable against CuO and Cu, though the real one is stable.", "Without a U, the gap in r²SCAN+rVV10 of a compound with moments on an open d shell can be several times too narrow.", "r²SCAN+rVV10 can choose the wrong magnetic order, or give one to a crystal that really has none."], "caution": "Some of these results are doubtful; see the notes after them.", "structure": {"cell": {"a": 7.983, "b": 9.527, "c": 10.819, "alpha": 87.24, "beta": 72.48, "gamma": 69.66}, "sites": [["N", "2i", 0.0992, 0.114, 0.2671], ["N", "2i", 0.3499, 0.8715, 0.5196], ["H", "2i", 0.0594, 0.1074, 0.9665], ["H", "2i", 0.0457, 0.7121, 0.5936], ["H", "2i", 0.1794, 0.6421, 0.9521], ["H", "2i", 0.2243, 0.5445, 0.728], ["H", "2i", 0.2624, 0.138, 0.7482], ["H", "2i", 0.297, 0.894, -0.0126], ["H", "2i", 0.3126, 0.3547, 0.2911], ["H", "2i", 0.3436, 0.4756, 0.4802], ["H", "2i", 0.4429, 0.6808, 0.401], ["H", "2i", 0.4868, 0.9117, 0.7768], ["Cu", "2i", 0.2145, 0.9879, 0.3961], ["C", "2i", 0.0301, 0.6748, 0.3133], ["C", "2i", 0.03, 0.1508, 0.0644], ["C", "2i", 0.0263, 0.7474, 0.6919], ["C", "2i", 0.0883, 0.1665, 0.6297], ["C", "2i", 0.1011, 0.7094, 0.8908], ["C", "2i", 0.1342, 0.0633, 0.1427], ["C", "2i", 0.1273, 0.6554, 0.7666], ["C", "2i", 0.2349, 0.0871, 0.6728], ["C", "2i", 0.2807, 0.925, 0.0863], ["C", "2i", 0.356, 0.9366, 0.6265], ["C", "2i", 0.406, 0.8371, 0.1447], ["C", "2i", 0.4087, 0.2922, 0.3431], ["C", "2i", 0.4254, 0.3596, 0.4479], ["C", "2i", 0.4547, 0.7264, 0.4863], ["C", "2i", 0.4365, 0.3021, 0.9301], ["C", "2i", 0.4812, 0.8556, 0.6942], ["O", "2i", 0.0338, 0.1267, 0.5396], ["O", "2i", 0.4114, 0.8529, 0.2606], ["F", "2i", 0.0228, 0.427, 0.6077], ["F", "2i", -0.0201, 0.3538, 0.8038], ["F", "2i", 0.2115, 0.6443, 0.3025], ["F", "2i", 0.2748, 0.3185, 0.9068], ["F", "2i", 0.4739, 0.4283, 0.8937], ["F", "2i", 0.4044, 0.2997, 0.0594]], "relaxed_in": "r²SCAN+rVV10", "before_relaxation": {"source": "a measured one from the Crystallography Open Database", "space_group": "P-1", "cell": {"a": 8.233, "b": 10.089, "c": 10.856, "alpha": 88.35, "beta": 74.85, "gamma": 68.32}, "sites": [["N", "2i", 0.0876, 0.113, 0.2706], ["N", "2i", 0.3478, 0.8757, 0.5209], ["H", "2i", 0.0519, 0.1248, 0.982], ["H", "2i", 0.0608, 0.7229, 0.6026], ["H", "2i", 0.1646, 0.6532, 0.9418], ["H", "2i", 0.2152, 0.5738, 0.7313], ["H", "2i", 0.2741, 0.1311, 0.7257], ["H", "2i", 0.2766, 0.9048, 0.0091], ["H", "2i", 0.3352, 0.3339, 0.294], ["H", "2i", 0.3649, 0.4427, 0.4679], ["H", "2i", 0.4416, 0.6924, 0.4182], ["H", "2i", 0.4913, 0.9027, 0.7646], ["Cu", "2i", 0.2038, 0.9876, 0.3994], ["C", "2i", 0.0125, 0.6859, 0.32], ["C", "2i", 0.028, 0.1568, 0.0667], ["C", "2i", 0.0374, 0.7546, 0.6874], ["C", "2i", 0.0963, 0.1627, 0.6264], ["C", "2i", 0.1, 0.7109, 0.8888], ["C", "2i", 0.1246, 0.0676, 0.1465], ["C", "2i", 0.1314, 0.6647, 0.7637], ["C", "2i", 0.244, 0.0854, 0.6669], ["C", "2i", 0.2658, 0.9328, 0.0927], ["C", "2i", 0.3568, 0.9396, 0.6264], ["C", "2i", 0.3839, 0.8432, 0.1515], ["C", "2i", 0.4158, 0.2819, 0.3399], ["C", "2i", 0.4319, 0.3461, 0.4437], ["C", "2i", 0.4506, 0.7358, 0.4892], ["C", "2i", 0.4673, 0.2876, 0.9219], ["C", "2i", 0.4805, 0.8588, 0.6946], ["O", "2i", 0.0346, 0.1203, 0.5416], ["O", "2i", 0.3887, 0.8569, 0.2666], ["F", "2i", 0.0101, 0.4059, 0.5973], ["F", "2i", 0.0218, 0.3521, 0.7804], ["F", "2i", 0.1873, 0.6531, 0.2911], ["F", "2i", 0.308, 0.2918, 0.9252], ["F", "2i", 0.4637, 0.4049, 0.8638], ["F", "2i", 0.4698, 0.3136, 0.0347]]}}, "values": {"formation_energy_eV_per_atom": -0.47, "energy_above_hull_meV_per_atom": 305, "cohesive_energy_eV_per_atom": 5.1, "band_gap_eV": 1.49, "gap_is_direct": false, "least_direct_gap_eV": 1.5, "density_g_per_cm3": 1.99, "volume_Å3_per_atom": 9.92, "magnetic_order": "ferromagnetic", "kind_of_order_is_decided_in_this_method": false, "net_moment_μB_per_formula_unit": 1.0, "covalent_groups_of_non_metals_per_formula_unit": {"C8H5F3NO": 2}, "dimensions_of_bonding": 0, "is_polar": false, "nearest_neighbours_Å": {"H–C": 1.08, "C–O": 1.29, "C–F": 1.34, "N–C": 1.34, "Cu–O": 1.91}, "neighbours": {"N1 and N2": "2 C at 1.34 to 1.36 Å (118 to 119° apart) and 1 Cu at 2.02 Å", "H1, H2, H3, H4, H5, H6, H7, H8, H9 and H10": "1 C at 1.08 Å", "Cu": "3 O (1 at 1.91, 1 at 1.94 and 1 at 2.49 Å) and 2 N at 2.02 Å [distorted CuO₃N₂ square pyramid]", "C1 and C15": "3 F at 1.34 to 1.36 Å and 1 C at 1.52 Å", "C2, C5, C7, C8, C9, C12, C13 and C16": "1 H at 1.08 Å and 2 C at 1.36 to 1.43 Å (C–C–C 118 to 125°)", "C3 and C14": "1 H at 1.08 Å, 1 N at 1.34 to 1.35 Å and 1 C at 1.38 Å (N–C–C 123 to 124°)", "C4": "1 O at 1.30 Å and 2 C at 1.36 and 1.52 Å", "C6 and C10": "1 N at 1.36 Å and 2 C at 1.41 to 1.43 Å", "C11": "1 O at 1.29 Å and 2 C at 1.36 and 1.52 Å", "O1": "1 C at 1.30 Å and 2 Cu at 1.94 and 2.49 Å", "O2": "1 C at 1.29 Å and 1 Cu at 1.91 Å (C–O–Cu 125°)", "F1, F2, F3, F4, F5 and F6": "1 C at 1.34 to 1.36 Å"}, "shortest_distances_of_other_pairs_Å": {"Cu–Cu": 3.42}, "lowest_mixture_of_other_formulas": [{"formula": "NH4HF2", "space_group": "Pmna", "share_of_atoms": 0.432, "formation_energy_eV_per_atom": -1.183, "structure_is_from": "the Materials Project"}, {"formula": "C", "share_of_atoms": 0.405}, {"formula": "CO2", "space_group": "Pa-3", "share_of_atoms": 0.081, "formation_energy_eV_per_atom": -1.384, "structure_is_from": "the Materials Project"}, {"formula": "CuF2", "space_group": "P2_1/c", "share_of_atoms": 0.081, "formation_energy_eV_per_atom": -1.855, "structure_is_from": "the Materials Project"}], "energy_above_that_mixture_meV_per_atom": 305}, "measured": ["Measured at an unlisted temperature: a = 8.233 Å, b = 10.089 Å, c = 10.856 Å, α = 88.35°, β = 74.85° and γ = 68.32° (Giebelhaus et al., Journal of Materials Chemistry A, 2013; COD 7239537). The relaxed volume is 9.0% smaller. In the measured cell, the relaxed fractional coordinates put the farthest atom 0.60 Å from its measured place. One C atom's 3 nearest F in the measured crystal lie at a mean of 1.29 Å, and in the relaxed one the same atoms lie at a mean of 1.35 Å. One C atom's nearest C in the measured crystal lies at 1.49 Å, and in the relaxed one those two lie 1.53 Å apart. Either the calculation or the measurement may be at fault, since published coordinates are often much less sure than the cell."], "notes_on_the_results": {"notes": ["The lowest orders that were compared lie within 1 meV per magnetic atom of each other, so in this method the crystal would order only below about 10 K, if at all, unless other pairs of spins couple more strongly.", "The crystal's relaxation moved far from the starting structure.", "Its volume ends 9% smaller than in the measured structure from which it began. The calculation leaves out thermal and zero-point expansion.", "Through its 2 N and 3 O, Cu shares an edge with 1 Cu. That count leaves out C and F.", "The strongest bonds, judged by their lengths, form separate Cu₂C₃₂O₄N₄H₂₀F₁₂ groups, and the shortest contact between those is H–H at 2.36 Å. Between atoms other than H it is F–F at 2.71 Å.", "The magnetic order is undecided, since the lowest states are too close to rank with confidence.", "The band gap is indirect, from the zone-boundary point k = (0.5, 0, 0) to the zone-boundary point k = (0, 0.5, 0). Both edges of the gap belong to the minority spin. The least direct gap within one spin lies at the zone-boundary point k = (0.5, 0, 0). Here k is in the reciprocal axes of the conventional cell."]}, "run_times": {"relaxation_and_ground_state": ["The learned potential PET-MAD, first guess at the structure, which DFT may not use (74 atoms): 52 s on 4 vCPUs (Intel Xeon).", "r²SCAN+rVV10 single point, 48 runs: from 8 s (74 atoms, 12 k-points, light settings) to 57 s (148 atoms, 6 k-points, spin-polarised, light settings) on 16 vCPUs, summing to 21 min.", "r²SCAN+rVV10 relaxation, 9 runs (spin-polarised): from 37 s (74 atoms, 12 k-points, 2 steps) to 3.7 min (148 atoms, 30 k-points, 2 steps) on 16 vCPUs (Intel Xeon), summing to 16 min.", "r²SCAN+rVV10 single point with band energies, 2 runs (74 atoms, 60 k-points, spin-polarised): 82 s (bands at 53 k-points) and 2.4 min (bands at 97 k-points) on 16 vCPUs.", "Together these used 11 vCPU-hours."]}}